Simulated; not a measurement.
{"formula": "Cs2AgGa3F12", "space_group": "R-3m", "property": "orbital make-up of the electronic states", "method": {"name": "r²SCAN, with Löwdin's projections of the states", "program": "our DFT code", "known_error": "In our tests on 61 crystals, our DFT code and VASP agreed within 0.05 eV on a centre and 1 point on a share nine times in ten, but another choice of orbitals often changes a share by 10 to 60% of itself, and typically moves a centre by 0.1 eV, or by 0.3 for an early metal's d and 0.7 for a metal's p."}, "notes": ["Our DFT code projects the states on free atoms' orbitals, made orthogonal by Löwdin's method, and our own script averages over energy, so counts and shares are approximate.", "A shell's centre is the mean energy of the middle 80% of its filled states, over all its element's atoms, and its marks are the means around their 10% and 90% points. Its count includes its share of the bonds, so a formally empty shell has one too.", "What a shell has below the lowest energy that is counted, as in the 2s bands of N, O and F, is left out, so its count can be short.", "Energies are from the valence-band top, and states are counted down to −12 eV, or −17 for Cs 5p and Ga 4s. A shell may have gaps between its marks, so its centre is a mean and needn't be a level. Weight in a distant band can pull a mark far out, and the centre too.", "The shares of the highest filled and the lowest empty state are means over any states that are degenerate with them. Those within 0.3 eV can differ, since a flatter band nearby can outweigh that state.", "The empty d shell of Cs isn't projected on, so the other atoms' shares take in part of that weight.", "These states are calculated without spin–orbit coupling, which would split Cs 5p.", "The remaining notes are on the crystal's structure and ground state.", "r²SCAN puts Cu's and Ag's filled d levels too high, so such a compound's gap is typically 1 to 2 eV too narrow, and can close."], "caution": "Some of these results are doubtful; see the notes after them.", "structure": {"cell": {"a": 7.357, "c": 18.284}, "sites": [["Cs", "6c", 0, 0, 0.3836], ["Ag", "3a", 0, 0, 0], ["Ga", "9d", 0.5, 0, 0.5], ["F", "18h", 0.1274, 0.8726, 0.1649], ["F", "18h", 0.1642, 0.8358, 0.7331]], "relaxed_in": "r²SCAN", "starting_structure": "a calculated one from the Alexandria database"}, "values": {"filled_shells": {"Cs 5p": {"electrons_per_atom": 5.9, "centre_eV": -6.73, "lower_mark_eV": -7.0, "upper_mark_eV": -5.6}, "Ag 4d": {"electrons_per_atom": 10.0, "centre_eV": -0.51, "lower_mark_eV": -1.9, "upper_mark_eV": 0.0}, "Ga 4s": {"electrons_per_atom": 0.4, "centre_eV": -7.79, "lower_mark_eV": -8.6, "upper_mark_eV": -5.5}, "Ga 4p": {"electrons_per_atom": 0.6, "centre_eV": -5.78, "lower_mark_eV": -7.3, "upper_mark_eV": -4.1}, "F 2p": {"electrons_per_atom": 5.6, "centre_eV": -4.11, "lower_mark_eV": -6.5, "upper_mark_eV": -3.0}}, "shares_within_0.3_eV_of_the_valence_band_top_percent": {"Ag 4d": 83, "F 2p": 15, "the rest": 1}, "shares_within_0.3_eV_of_the_conduction_band_bottom_percent": {"Ga 4s": 24, "F 2p": 7, "Ga 4p": 1, "the rest": 68}, "shares_of_the_highest_filled_state_percent": {"Ag 4d": 83, "F 2p": 16, "the rest": 1}, "shares_of_the_lowest_empty_state_percent": {"Ga 4s": 23, "F 2p": 6, "the rest": 71}}, "ground_state": {"method": "r²SCAN", "program": "our DFT code", "energy_above_hull_meV_per_atom": 0, "magnetic_order": "none"}, "notes_on_the_results": {"notes": ["The highest energy at which Cs 5p holds most of the states is −6.50 eV, with no empty range between that and the next filled states.", "The rest of the states lies in shells that aren't named, such as most elements' outer s, or in no orbital, as between the atoms. At the conduction-band bottom it is so large that the named shells are a poor description. Most metals' empty p shells aren't projected on, so their neighbours' counts and shares take in part of that weight."]}, "run_times": {"this_property": ["Our DFT code, r²SCAN single point with density of states (18 atoms, 4×4×4 k-mesh, 9×9×9 k-mesh for the density of states): 24 s on 16 vCPUs (Intel Xeon)."]}}